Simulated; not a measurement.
{"material": "amorphous C₆₁Si₃₉ at 2.719 g/cm³", "nominal_atomic_percent": {"C": 61.0, "Si": 39.0}, "how_its_cells_were_made": "Learned potentials (NEPs) cooled 6 melts of about 100 atoms (starting temperature 3500 to 4300 K) at 7.6 to 36 K/ps, at the stated density. Of several coolings of each, the amorphous one of lowest energy was annealed by the learned potential PET-MAD. The amorphous ones were 2 from NEP89 and 4 from the NEP fitted to PBEsol. VASP, in r²SCAN+rVV10 without spin, then relaxed each glass's atoms at 0 K. Springs hindered gas molecules from forming while it was hot. The density is an input. So fast a quench leaves far more dangling bonds than a real film has, and the composition may really crystallise or unmix.", "cell": "Number 1 of 6. One cell's values scatter about the glass's.", "atoms_in_the_cell": {"C": 61, "Si": 39}, "structure": {"method": "A learned potential's quench, last relaxed in r²SCAN+rVV10 by our DFT code.", "cubic_cell_side_angstrom": 10.374, "positions_angstrom": {"C": [[6.36, 8.14, 9.74], [9.16, 4.69, 8.61], [6.36, 9.06, 0.55], [6.9, 7.51, 3.85], [1.65, 10.23, 4.33], [5.97, 2.41, 3.7], [9.78, 8.04, 4.0], [4.64, 6.42, 0.92], [3.66, 3.69, 2.19], [0.72, 2.76, 3.74], [1.68, 3.58, 9.84], [4.47, 6.19, 8.33], [4.91, 9.93, 4.27], [3.18, 9.96, 6.79], [5.89, 8.56, 1.72], [9.38, 7.79, 0.56], [5.54, 2.11, 9.72], [8.76, 1.54, 8.01], [9.72, 6.03, 2.54], [1.76, 7.34, 8.19], [2.33, 4.8, 10.07], [5.41, 7.2, 1.95], [0.93, 7.28, 6.89], [8.65, 5.73, 1.68], [8.11, 4.42, 1.85], [7.24, 6.76, 10.1], [1.48, 2.52, 0.39], [3.17, 0.86, 2.18], [7.73, 7.0, 4.91], [0.14, 7.98, 1.5], [3.48, 1.78, 8.62], [3.45, 9.09, 9.9], [7.14, 5.78, 7.15], [0.4, 10.13, 9.22], [6.77, 4.03, 1.26], [9.01, 7.47, 5.07], [7.14, 5.92, 5.77], [5.7, 8.2, 6.62], [7.89, 0.16, 2.66], [1.01, 1.82, 6.77], [10.14, 3.7, 3.04], [10.3, 0.62, 1.92], [9.4, 0.15, 2.84], [8.59, 8.17, 8.15], [9.52, 9.99, 6.15], [10.09, 4.46, 6.17], [6.32, 0.29, 7.17], [1.32, 8.49, 1.02], [10.07, 7.45, 2.8], [8.38, 6.82, 0.71], [5.53, 3.27, 6.96], [0.17, 5.06, 3.06], [6.45, 4.99, 4.91], [3.35, 2.21, 4.97], [2.48, 4.48, 7.08], [9.64, 4.57, 7.39], [4.2, 2.18, 9.9], [8.28, 2.17, 5.2], [8.8, 3.41, 2.6], [5.79, 5.35, 3.67], [5.98, 6.7, 3.16]], "Si": [[7.58, 0.13, 0.73], [1.87, 5.74, 3.7], [0.13, 1.31, 0.16], [2.53, 3.46, 3.78], [8.03, 0.85, 6.54], [4.46, 1.27, 3.73], [3.33, 10.36, 8.56], [1.97, 2.91, 8.0], [8.19, 6.37, 8.52], [10.22, 9.8, 4.43], [8.94, 2.76, 9.3], [3.9, 3.62, 6.1], [2.73, 5.7, 8.5], [9.64, 8.19, 6.67], [6.62, 3.19, 5.36], [5.05, 9.75, 6.1], [2.27, 0.9, 5.76], [10.16, 2.73, 5.49], [4.26, 5.48, 4.82], [7.78, 1.94, 3.38], [5.45, 1.73, 7.95], [3.16, 2.31, 1.06], [5.48, 3.82, 2.62], [6.77, 8.81, 7.93], [5.83, 4.83, 8.09], [2.95, 9.38, 1.46], [4.48, 6.95, 6.64], [6.52, 9.28, 3.31], [1.23, 5.54, 6.04], [7.07, 2.46, 0.23], [1.4, 1.09, 2.94], [6.09, 5.29, 0.04], [2.54, 8.2, 6.52], [3.11, 5.31, 1.35], [3.15, 9.0, 3.86], [9.17, 9.18, 9.67], [4.6, 7.52, 9.7], [1.58, 8.65, 9.55], [10.26, 0.62, 7.61]]}}, "density": {"method": "It's an input.", "g_per_cm3": 2.72}, "pressure": {"method": "The static pressure at that density, in r²SCAN+rVV10 by our DFT code.", "known_error": "It was within 1.5 GPa of VASP's in 19 films. It depends on the quench, and isn't a prediction of a deposited film's stress.", "gpa": -2.0}, "thermal_conductivity": {"method": "Calculated by the harmonic theory of Allen and Feldman, in r²SCAN+rVV10 without spin, by our plane-wave PAW DFT code. That relaxed the cell's atoms again at its volume, to 0.003 eV/Å, and found its force constants by perturbation theory, at 500 eV and the k-point (¼, ¼, ¼). They were interpolated to 4×4×4 wavevectors. The long-ranged forces of the Born charges are left out in this cell, where the filled and empty levels at that k-point, which may be a defect's, lie within 0.5 eV, and the levels there are smeared by 0.05 eV. A mode's diffusivity sums its couplings to the others by the heat flux, and we gave that sum's delta function a Gaussian's standard deviation of 1.8 meV, which is four spacings of the lower half of the modes. The modes have Bose–Einstein statistics, and the structure is frozen at every temperature. Anharmonicity, the long free paths of sound waves, any electrons' heat and a film's interfaces are left out.", "known_error": "It failed its check, and can read far too low. For 17 films of silicon nitride, silicon and carbon at room temperature, it gave a median 0.7 of the measured value, and 0.4 to 1.0 for eight in ten. It told them apart no better than one constant does. Hydrogenated silicon came out at a third of the measured value, and a bulk diamond-like carbon at under a tenth. Three carbon films read 0.8 to 1.5 at room temperature, and 0.4 to 0.9 at 100 K.", "cautions": ["Some of these results are doubtful; see the notes after them."], "at_300_k_w_per_m_k": 1.16, "along_x_y_and_z_at_300_k_w_per_m_k": [1.06, 1.19, 1.24], "by_temperature_w_per_m_k": {"100 K": 0.474, "150 K": 0.75, "200 K": 0.943, "250 K": 1.07, "300 K": 1.16, "400 K": 1.27, "500 K": 1.33, "600 K": 1.36}, "notes_on_the_results": {"cautions": ["In this cell, halving or doubling the Gaussian changes the value at 100 K by 21%."]}}, "run_times": ["r²SCAN+rVV10 relaxation, perturbation theory and Allen–Feldman sums in our DFT code (100 atoms): 380 s on 16 vCPUs (AMD EPYC)."]}